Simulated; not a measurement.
{"formula": "YFe2Al3", "space_group": "Cmcm", "property": "magnetocrystalline anisotropy and orbital moments", "method": {"name": "r²SCAN with spin–orbit coupling, in the projected form, by second variation, summed by tetrahedra, without the spins' canting", "program": "dft", "known_error": "On 20 ferromagnetic metals in our tests, given their measured structures and orders, it had the measured easy direction for 16 and the anisotropy constant within a factor of two for 10, but another order can reverse its sign. r²SCAN has no unique form for spins that can tilt. On 60 random magnets with small cells, in the DFT code but with smearing, older PAW data and coarser k-meshes, the spin–orbit part in its multicollinear form, which we trust less, differed from the projected form's by a median of 21%, and had the other sign for 6."}, "notes": ["The anisotropy field is 2K/M, the magnetic hardness is √(K/μ₀M²), and the bound on the energy product is for a coercivity as large as that field.", "The anisotropy is for 0 K, and includes the dipolar energy. We haven't tested the orbital moments against measurements.", "An element's sites are numbered as they come in the structure.", "The remaining notes are on the crystal's structure and ground state.", "r²SCAN puts the magnetic metals Cr, Fe and Co too low in energy beside many of their compounds, so one that has been made can seem unstable, most of all where that element is among its competing phases.", "r²SCAN can give a metal moments that are too large, or that the real one lacks, and can choose the wrong order."], "caution": "The crystal's structure or ground state is in some doubt; see the notes after the results.", "structure": {"cell": {"a": 9.643, "b": 8.248, "c": 5.047}, "sites": [["Y", "4c", 0, 0.1613, 0.25], ["Fe", "8e", 0.2786, 0, 0], ["Al", "4c", 0, 0.5413, 0.25], ["Al", "8g", 0.1945, 0.7662, 0.25]], "relaxed_in": "r²SCAN", "starting_structure": "a calculated one from the Alexandria database"}, "values": {"anisotropy_constant_MJ_per_m3": 0.022, "anisotropy_energy_meV_per_magnetic_atom": 0.0069, "easy_axis": "a", "hard_axis": "b", "direction_is_clear_of_the_k_point_error": true, "anisotropy_field_T": 0.13, "magnetic_hardness_parameter": 0.39, "bound_on_the_energy_product_kJ_per_m3": 31, "spin_magnetisation_T": 0.43, "orbital_moments_μB": {"spins along a": {"Y": -0.003, "Fe": 0.058, "Al1": 0.001, "Al2": -0.003}, "spins along c": {"Y": -0.012, "Fe": 0.064, "Al1": -0.003, "Al2": -0.002}}}, "ground_state": {"method": "r²SCAN", "program": "dft", "energy_above_hull_meV_per_atom": 95, "magnetic_order": "ferromagnetic", "kind_of_order_is_decided_in_this_method": false}, "notes_on_the_results": {"notes": ["Spin–orbit coupling is added to the collinear state by second variation. In r²SCAN the spin moments within atomic spheres are Y −0.09, Fe 2.10, Al1 −0.05, Al2 −0.06 μB.", "The easiest direction is a. Spins along c cost 0.0069 meV per magnetic atom more, and along b, the hardest, 0.0725. The barrier between the first two is K = 0.0221 MJ/m³, to within about 0.0106 from the k-points and how they are summed.", "In meV per magnetic atom, the energy along c less that along a is made of +0.051 from spin–orbit coupling in second variation with smearing, −0.007 from removing the smearing and −0.038 from the dipolar fields between the atoms (without a sample's shape). Half the change in each element's spin–orbit energy is Y +0.000, Fe +0.055, Al −0.004. That splits what two elements cause together equally between them, and would add up to the first part if second order were exact.", "Orbital moments are means over a site's atoms, projected on orthogonalised (Löwdin) atomic orbitals, in second variation, and positive where parallel to the atom's spin.", "The dipolar part is summed over the spin density of the run without spin–orbit coupling. It leaves out each atom's field on itself, taking an atom to be all the points that lie nearest to it. With touching spheres as the atoms, it would be −0.037 meV per magnetic atom, in place of −0.038.", "In its projected form, r²SCAN sees the spin density only along the direction that is being tested, so a tilt of the spins away from that direction has no exchange field. Symmetry lets the spins cant when they lie along some of these directions. The projected form leaves out the energy of that canting, which can exceed the whole anisotropy, and reverse its sign.", "The finest k-mesh has 1,728 points. The directions' energies are summed on it by tetrahedra, which have no smearing but converge more slowly with the k-mesh. The density, the spin and orbital moments and the elements' shares have a Gaussian smearing of 0.1 eV. The PAW data and the cutoff, of 561 eV, are the defaults of the DFT code.", "The remaining notes are on the crystal's structure and ground state.", "The magnetic order is undecided, since the lowest states are too close to rank with confidence."]}, "run_times": {"this_property": ["r²SCAN single point (12 atoms, 216 k-points, spin-polarised): 28 s on 4 vCPUs (Intel Xeon).", "NumPy and SciPy, dipolar sum over the spin density: 8 s on 4 vCPUs (Intel Xeon).", "r²SCAN single point with force-theorem magnetic anisotropy, continued from the converged state (12 atoms, 216 k-points, 1,728-point k-mesh for the non-self-consistent bands, spin-polarised): 4.2 min on 4 vCPUs (Intel Xeon).", "Together these used 19 vCPU-minutes."]}}